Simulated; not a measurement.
{"formula": "GaS", "space_group": "P6_3/mmc", "property": "point defect", "of": {"defect": "F on S's site"}, "method": {"name": "HSE06 supercell at one k-point, with the atoms held where r²SCAN+rVV10 left them after a search in PBEsol, and corrected for its size", "program": "VASP 6.6.1, with our DFT code for the band gap and the permittivities, and pydefect 0.10.1 for the correction", "known_error": "Twenty donors' levels were 0.13 eV from measured ones on average, but the eight deeper than 0.1 eV were 0.3 off and the worst 1.2."}, "notes": ["Charges from +1 to −1 were calculated, in a supercell of 56 atoms whose images lie 9.5 Å apart. There, at one mean-value k-point, away from Γ, VASP relaxed nine defect structures with PBEsol, and then, with r²SCAN+rVV10, the best at each charge that the defect held. A relaxation stops, often at its first step in the second functional, once it is predicted to gain under 4 meV more in the first or 8 meV in the second, and that gain is counted. One that runs out of steps may have up to 50 meV left. The size correction (after Kumagai and Oba) uses a static permittivity of 5.3 to 9.4 by axis.", "Only the nearest neighbours are listed, so longer bonds may be left out.", "The remaining notes are on the crystal's structure and ground state.", "The gap in r²SCAN+rVV10 is typically 20 to 30% too narrow, by our tests."], "caution": "Some of these results are doubtful; see the notes after them.", "values": {"host_band_gap_eV": 2.33, "stable_charges": [1, 0, -1], "transition_levels": [{"charges": "+1/0", "above_valence_band_eV": 1.3, "below_conduction_band_eV": 1.03}, {"charges": "0/-1", "above_valence_band_eV": 1.44, "below_conduction_band_eV": 0.89}]}, "structure": {"cell": {"a": 3.579, "c": 15.566}, "sites": [["Ga", "4f", "1/3", "2/3", 0.1717], ["S", "4f", "1/3", "2/3", 0.6029]], "relaxed_in": "r²SCAN+rVV10", "starting_structure": "a measured one from the Crystallography Open Database"}, "ground_state": {"method": "r²SCAN+rVV10", "program": "our DFT code", "energy_above_hull_meV_per_atom": 0, "magnetic_order": "none"}, "notes_on_the_results": {"notes": ["VASP then ran HSE06 on three of the defect's structures and on the perfect cell, with the atoms held. Those are the states that were stable in r²SCAN or might become so, and the hybrid hasn't tested any other charge. The valence-band top is the perfect cell's highest level, moved by r²SCAN's step from its k-point to the true top, and the gap of 2.3 eV is HSE06's by our DFT code.", "As the Fermi level rises through the gap, the defect's charge goes from +1 to 0, then −1. (+1/0) lies 1.30 eV above the valence-band top and 1.03 eV below the conduction-band bottom. (0/−1) lies 1.44 eV above the valence-band top and 0.89 eV below the conduction-band bottom.", "Counting from the valence-band top, the study from r²SCAN+rVV10's energies, in the same gap, has (+1/0) at 1.21 eV; (0/−1) at 1.37 eV.", "At a charge of +1, it has 3 Ga at 2.18 Å, where S had 3 Ga at 2.33 Å, and lies 0.6 Å off the site. At a charge of 0, with one unpaired electron and 44% of the atoms' spin on one Ga, it has 2 Ga at 1.98 to 2.01 Å, where S had 3 Ga at 2.33 Å (of which 1 Ga is now 2.79 Å away), and lies 0.7 Å off the site. At a charge of −1, it has 2 Ga at 1.88 to 2.24 Å, where S had 3 Ga at 2.33 Å (of which 1 Ga is now 2.85 Å away), and lies 0.8 Å off the site.", "The charge 0 is stable by only 0.07 eV, which is within this method's error, so it may not be stable at all."]}, "run_times": {"this_property": ["Our DFT code, r²SCAN single point, 2 runs (8 atoms): 5 s (98 k-points) and 7 s (363 k-points) on 4 vCPUs (AMD EPYC).", "Our DFT code, r²SCAN single point with band energies, 3 runs (8 atoms): from 6 s (98 k-points, bands at 8 k-points) to 8 s (98 k-points, bands at 53 k-points) on 4 vCPUs (AMD EPYC), summing to 21 s.", "Our DFT code, HSE06 single point with band energies (8 atoms, 98 k-points, bands at 2 k-points): 27 s on 16 vCPUs (AMD EPYC).", "Our DFT code, r²SCAN DFPT Γ-point phonons, permittivity and Born charges with their ground state (8 atoms, 128 k-points, further k-points of its own for the field's response): 23 s on 16 vCPUs (AMD EPYC).", "pydefect, finite-size charge corrections, 10 runs: 2 to 3 s each on 4 vCPUs (AMD EPYC), summing to 21 s.", "Its runs, timed or not, include those on the perfect crystal, and the semilocal search for the defect's structures."]}}